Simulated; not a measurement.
{"formula": "CuNi3S8", "space_group": "R-3", "property": "a calculation that gave no result", "of": {"calculation": "magnetocrystalline anisotropy", "settings": {"functional": "r2SCAN", "self-consistent": false}}, "method": {"name": "magnetocrystalline anisotropy, for the crystal as relaxed in r²SCAN", "program": "dft"}, "notes": ["The remaining notes are on the crystal's structure and ground state.", "Without a U, r²SCAN can turn an insulating sulfide or selenide with moments into a metal, as r²SCAN did GaV₄S₈ in our tests, though most such metals had no gap in HSE06 either.", "r²SCAN can give a metal moments that are too large, or that the real one lacks, and can choose the wrong order."], "caution": "The crystal's structure or ground state is in some doubt; see the notes after the results.", "structure": {"cell": {"a": 8.074, "c": 9.856}, "sites": [["Cu", "3a", 0, 0, 0], ["Ni", "9e", 0.5, 0, 0], ["S", "6c", 0, 0, 0.3946], ["S", "18f", 0.027, 0.2665, 0.8664]], "relaxed_in": "r²SCAN", "starting_structure": "a calculated one from the Materials Project"}, "ground_state": {"method": "r²SCAN", "program": "dft", "energy_above_hull_meV_per_atom": 5, "magnetic_order": "ferrimagnetic", "kind_of_order_is_decided_in_this_method": false}, "notes_on_the_results": {"notes": ["The anisotropy is not settled, since the spins' response to spin–orbit coupling comes out unstable. An unstable response may be the method's fault, or the calculated collinear order may be no minimum.", "The remaining notes are on the crystal's structure and ground state.", "The magnetic order is undecided, since most of the net moment is that of Ni spins, alone or in chains or layers, on which the other spins' couplings largely cancel, and no order was obtained that differs only in that these alternate.", "A non-collinear magnetic order, of which none was calculated, is likely to be lower.", "In its magnetic order, a distortion strains the crystal by up to 0.3%, which is averaged out in the structure that is given."]}, "run_times": {"this_calculation": ["r²SCAN single point with force-theorem magnetic anisotropy, stopped by an error, 3 runs (12 atoms, 224 k-points, spin-polarised): 2.0 to 3.6 min each on 16 vCPUs (Intel Xeon), summing to 7.7 min."]}}